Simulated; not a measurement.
{"formula": "Li3Pa3HfSe8", "space_group": "R-3m", "property": "band gap", "method": {"name": "HSE06, without phonons or spin–orbit coupling", "program": "dft", "known_error": "We have no test on such magnets, and in our tests on four magnetic dioxides of actinides HSE06 missed the measured gap by 0.3 eV on average."}, "notes": ["Whether the gap is direct is judged in the zone of the magnetic cell, which is twice as large as the crystal's primitive cell and folds its bands.", "HSE06 with spin–orbit coupling isn't set up here for magnets.", "Spin–orbit coupling, which is left out, splits a partly filled f shell, and may change this gap markedly.", "The remaining notes are on the crystal's structure and ground state.", "Few compounds of Pa have been made, so a missing competing phase is likelier than usual.", "A partly filled 5f shell has several states in r²SCAN, and a calculation can end in one that is up to 0.1 eV per atom above the lowest, with another gap and another ranking of the magnetic orders.", "r²SCAN puts the filled 5f levels of protactinium too high and the empty ones too low, so the real gap may be much wider than r²SCAN's.", "The ground state's band edges weren't searched for again with spin–orbit coupling, so its gap with that may be too wide. The ground state's two gaps alone don't show whether spin–orbit coupling has inverted the bands.", "r²SCAN can choose the wrong magnetic order, or give one to a crystal that really has none."], "caution": "The crystal's structure or ground state is in some doubt; see the notes after the results.", "structure": {"cell": {"a": 7.982, "c": 20.028}, "sites": [["Li", "9d", 0.5, 0, 0.5], ["Pa", "9e", 0.5, 0, 0], ["Hf", "3a", 0, 0, 0], ["Se", "6c", 0, 0, 0.2437], ["Se", "18h", 0.1559, 0.8441, 0.0822]], "relaxed_in": "r²SCAN", "starting_structure": "a calculated one from the Alexandria database"}, "values": {"band_gap_eV": 0.26, "gap_type": "indirect, but nearly direct", "least_direct_gap_eV": 0.29, "band_gap_with_spin_orbit_eV": null}, "ground_state": {"method": "r²SCAN", "program": "dft", "energy_above_hull_meV_per_atom": 34, "band_gap_eV": 0.06, "band_gap_with_spin_orbit_eV": 0.06, "magnetic_order": "antiferromagnetic"}, "notes_on_the_results": {"notes": ["The remaining notes are on the crystal's structure and ground state.", "The ground state's moments on protactinium are the spins alone, without the orbital moments that spin–orbit coupling brings. The real moments on protactinium, and their order, may be quite different, or they may vanish."]}, "run_times": {"this_property": ["HSE06 single point with band energies, 3 runs (30 atoms, 16 k-points, spin-polarised): from 5.8 min to 24 min (both of those: bands at 4 k-points) on 32 vCPUs (AMD EPYC), summing to 38 min.", "PBEsol+U single point, 2 runs (30 atoms, 4 k-points, spin-polarised): 20 to 35 s each on 4 vCPUs (AMD EPYC).", "PBEsol+U search for the lowest filling of the orbitals (30 atoms, 4 k-points, spin-polarised, light settings): 3.3 min on 4 vCPUs (AMD EPYC).", "Together these used 20 vCPU-hours."]}}